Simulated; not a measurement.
{"formula": "Cs2Al2As2O7", "space_group": "Imm2", "property": "elastic stiffness", "method": {"name": "r²SCAN, from the stresses under strains of about 1% with the atoms relaxed, at 0 K", "program": "dft", "known_error": "In our tests of r²SCAN on semiconductors and insulators without moments, the bulk modulus was typically 6% from the measured one (167 crystals), and the shear modulus 4%, mostly too high (57)."}, "notes": ["The constants are the independent ones, in Voigt's notation, with x along a and y in the plane of a and b.", "The first three moduli are a polycrystal's, as Hill's means of Reuss's and Voigt's bounds, and they give the sound speeds and the Debye temperature. The hydrostatic bulk modulus is a single crystal's, in the limit of zero pressure. The minimum conductivity is Cahill's estimate of what vibrations alone would carry in the same solid fully disordered, at high temperature, and isn't the crystal's.", "An elastically stable crystal can still have unstable vibrations.", "The remaining notes are on the crystal's structure and ground state.", "The gap in r²SCAN is typically 20 to 30% too narrow, by our tests."], "structure": {"cell": {"a": 5.485, "b": 10.058, "c": 8.894}, "sites": [["Cs", "2a", 0, 0, 0], ["Cs", "2b", 0, 0.5, 0.1463], ["Al", "4d", 0, 0.162, 0.406], ["As", "4d", 0, 0.2984, 0.7269], ["O", "2a", 0, 0, 0.3429], ["O", "4d", 0, 0.1608, 0.6049], ["O", "8e", 0.2433, 0.2464, 0.8437]], "relaxed_in": "r²SCAN", "starting_structure": "a calculated one from the Materials Project"}, "values": {"bulk_modulus_GPa": 51.5, "shear_modulus_GPa": 19.9, "young_modulus_GPa": 52.9, "poisson_ratio": 0.33, "elastically_stable": true, "elastic_constants_GPa": {"C11": 137, "C12": 27.6, "C13": 40.3, "C22": 59.5, "C23": 42.1, "C33": 68.2, "C44": 11.9, "C55": 31.3, "C66": 18.6}, "density_g_per_cm3": 3.94, "hydrostatic_bulk_modulus_GPa": 49.3, "bulk_modulus_bounds_GPa": [49.3, 53.8], "shear_modulus_bounds_GPa": [17.1, 22.6], "universal_anisotropy_index": 1.7, "bulk_over_shear_modulus": 2.59, "young_moduli_along_x_y_z_GPa": [112, 33.4, 34.9], "linear_compressibilities_along_x_y_z_per_TPa": [3.36, 11.1, 5.8], "longitudinal_sound_speed_km_per_s": 4.45, "transverse_sound_speed_km_per_s": 2.25, "mean_sound_speed_km_per_s": 2.52, "debye_temperature_K": 282, "minimum_lattice_thermal_conductivity_W_per_m_K": 0.7}, "ground_state": {"method": "r²SCAN", "program": "dft", "energy_above_hull_meV_per_atom": 0, "magnetic_order": "none"}, "run_times": {"this_property": ["r²SCAN relaxation in a fixed cell for the elastic constants, 7 runs (13 atoms, 96 k-points): from 16 s (4 steps) to 32 s (5 steps) on 16 vCPUs (AMD EPYC), summing to 2.9 min."]}}